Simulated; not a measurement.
{"formula": "SrCaZnAsP", "space_group": "Cmc2_1", "property": "band gap", "method": {"name": "HSE06, without phonons or spin–orbit coupling, but for the values that name the coupling", "program": "dft", "known_error": "In our tests on 150 semiconductors to which it gave 1 to 4 eV, HSE06 missed the measured gap by 0.3 eV on average, and was up to about 1 eV too narrow in ionic ones."}, "notes": ["Coordinates of k are in the reciprocal axes of the conventional cell."], "structure": {"cell": {"a": 4.223, "b": 16.565, "c": 6.88}, "sites": [["Sr", "4a", 0, 0.1988, 0], ["Ca", "4a", 0, 0.0244, 0.2975], ["Zn", "4a", 0, 0.4095, 0.1443], ["As", "4a", 0, 0.1642, 0.5471], ["P", "4a", 0, 0.443, 0.5058]], "relaxed_in": "r²SCAN", "starting_structure": "a calculated one from the Open Quantum Materials Database"}, "values": {"band_gap_eV": 1.45, "gap_type": "indirect", "valence_top_at": "Γ", "conduction_bottom_at": "zone-boundary point k = (0, 1, 0)", "least_direct_gap_eV": 1.66, "least_direct_gap_at": "Γ", "band_gap_with_spin_orbit_eV": 1.42}, "ground_state": {"method": "r²SCAN", "program": "dft", "energy_above_hull_meV_per_atom": 0, "band_gap_eV": 1.12, "magnetic_order": "none"}, "notes_on_the_results": {"notes": ["The gap with spin–orbit coupling is HSE06's, less the 0.03 eV that the coupling takes from the gap in r²SCAN on this structure."]}, "run_times": {"this_property": ["HSE06 single point with band energies (10 atoms, 80 k-points, bands at 2 k-points): 34 s on 16 vCPUs (AMD EPYC).", "r²SCAN+SOC single point with band energies (10 atoms, 48 k-points, with a search for the band edges over many further k-points): 40 s on 16 vCPUs (AMD EPYC).", "Together these used 20 vCPU-minutes.", "Of these, the runs added for a study of the band edges with spin–orbit coupling (methods run: r²SCAN+SOC) used 11 vCPU-minutes.", "A calculation may also rest on runs that weren't added for it."]}}